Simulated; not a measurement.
{"formula": "LaCuSn", "space_group": "P6_3/mmc", "property": "Seebeck coefficient against doping and temperature", "of": {"carriers": "holes"}, "method": {"name": "Boltzmann equation at a constant relaxation time, on HSE06's bands with spin–orbit coupling, as our own script fitted them to its levels and r²SCAN's", "program": "The DFT code and BoltzTraP2 26.3.1", "known_error": "In our tests on five undoped semimetals at 300 K, it had the wrong sign in two, and missed the measured coefficients by 8 to 79 μV/K, while it gave another, Fe₂VAl, a false gap of about 1 eV. In later tests with the DFT code on ScAs and WSi₂, whose bands overlap by over 1 eV, it had the right signs, and missed their small coefficients by up to 7 μV/K. Our only test on a doped crystal whose bands overlap by over 0.1 eV in r²SCAN was Cu₃SbSe₄, which is really a semiconductor, and there it missed measured coefficients by up to 370 μV/K. Our checks add no k-points between the lines that a note describes, so a value can occasionally be off by several times what they show, above all where many bands cross near an edge, as in a supercell."}, "notes": ["Each mass is that of one parabolic band with as many holes and the same conductivity or Seebeck coefficient. Those are of the holes alone, and count the undoped crystal's own among them.", "The values without an axis are for grains of all orientations side by side.", "While one sign of carrier conducts, the coefficient depends on how the relaxation time changes with energy, and not on its length. The second set of values has scattering in proportion to the density of states, which in doped crystals missed measurements by more, nearly always falling short, and sometimes had the wrong sign. Among undoped semimetals it had the measured sign in CoSi, NbP, NbAs, TaAs and ScAs, but on r²SCAN's bands not in Fe₂VAl.", "The highest power factor is sought among the dopings of 10¹⁷ to 10²¹ per cm³ that give the coefficient the carriers' own sign, and leave the Fermi level within 0.5 eV of the overlap.", "Doping only moves the Fermi level in the static crystal's bands, which is crude at 10²¹ per cm³. Phonon drag and polarons are left out, and whether the crystal can be so doped or so heated isn't calculated."], "caution": "Some of these results are doubtful; see the notes after them.", "values": {"net_doping_per_cm3": [1e+18, 1e+19, 1e+20, 1e+21], "seebeck_coefficient_microvolt_per_K": {"300 K": [-11, -11, -11, 3], "600 K": [-19, -19, -18, 5], "900 K": [-24, -23, -22, 3]}, "seebeck_coefficient_with_scattering_by_density_of_states_microvolt_per_K": {"300 K": [4, 3, 3, 12], "600 K": [13, 13, 12, 12], "900 K": [22, 22, 21, 9]}, "seebeck_coefficient_by_axis_microvolt_per_K": {"a": {"300 K": [-14, -14, -14, -1], "600 K": [-24, -24, -24, -1], "900 K": [-29, -28, -28, -3]}, "c": {"300 K": [9, 9, 10, 14], "600 K": [13, 14, 16, 25], "900 K": [5, 6, 10, 30]}}, "conductivity_over_relaxation_time_1e18_per_ohm_m_s": {"300 K": [110, 110, 110, 91], "600 K": [110, 110, 110, 95], "900 K": [110, 110, 110, 100]}, "conductivity_over_relaxation_time_by_axis_1e18_per_ohm_m_s": {"a": {"300 K": [140, 140, 140, 110], "600 K": [140, 140, 140, 110], "900 K": [140, 140, 140, 120]}, "c": {"300 K": [42, 42, 43, 60], "600 K": [44, 44, 45, 61], "900 K": [49, 49, 49, 62]}}, "undoped_seebeck_coefficient_microvolt_per_K": {"300 K": -11, "600 K": -19, "900 K": -24}, "undoped_seebeck_coefficient_with_scattering_by_density_of_states_microvolt_per_K": {"300 K": 4, "600 K": 13, "900 K": 22}, "undoped_seebeck_coefficient_by_axis_microvolt_per_K": {"a": {"300 K": -14, "600 K": -24, "900 K": -29}, "c": {"300 K": 9, "600 K": 13, "900 K": 5}}, "undoped_conductivity_over_relaxation_time_1e18_per_ohm_m_s": {"300 K": 110, "600 K": 110, "900 K": 110}, "undoped_conductivity_over_relaxation_time_by_axis_1e18_per_ohm_m_s": {"a": {"300 K": 140, "600 K": 140, "900 K": 140}, "c": {"300 K": 42, "600 K": 44, "900 K": 49}}, "undoped_carriers_of_each_sign_per_cm3": {"300 K": 5.1e+20, "600 K": 5.4e+20, "900 K": 6.1e+20}, "fermi_level_below_the_valence_band_top_eV": {"300 K": [0.91, 0.91, 0.93, 1.12], "600 K": [0.92, 0.92, 0.94, 1.12], "900 K": [0.94, 0.94, 0.95, 1.13]}, "conductivity_mass_in_electron_masses": {"300 K": [0.29, 0.29, 0.3, 0.35], "600 K": [0.3, 0.3, 0.3, 0.36], "900 K": [0.31, 0.31, 0.32, 0.38]}, "seebeck_mass_in_electron_masses": {"300 K": [0.43, 0.43, 0.44, 0.54], "600 K": [0.43, 0.43, 0.44, 0.52], "900 K": [0.44, 0.44, 0.45, 0.49]}, "highest_power_factor_over_relaxation_time_1e10_W_per_m_K2_s": {"300 K": null, "600 K": null, "900 K": null}, "doping_at_that_power_factor_per_cm3": {"300 K": null, "600 K": null, "900 K": null}, "seebeck_coefficient_at_that_power_factor_microvolt_per_K": {"300 K": null, "600 K": null, "900 K": null}, "overlap_of_these_bands_eV": 1.16}, "structure": {"cell": {"a": 4.559, "c": 8.394}, "sites": [["La", "2a", 0, 0, 0], ["Cu", "2c", "1/3", "2/3", 0.25], ["Sn", "2d", "1/3", "2/3", 0.75]], "relaxed_in": "r²SCAN", "starting_structure": "a calculated one from the Materials Project"}, "ground_state": {"method": "r²SCAN", "program": "dft", "energy_above_hull_meV_per_atom": 0, "magnetic_order": "none"}, "notes_on_the_results": {"notes": ["The bands are r²SCAN's, corrected by a fit to HSE06's own levels at 60 k-points. Near the edges the fit misses a point that is left out of it by about 16 meV, on average.", "The bands have an overlap of 1.16 eV, against an overlap of 0.80 eV in r²SCAN with spin–orbit coupling. A narrow gap or an overlap can change much with the method, and these results with it. HSE06 was made self-consistent on a thin k-mesh, which can widen a narrow gap by about 0.05 eV. HSE06 places f bands only roughly, so these results would be unreliable if the narrow f bands of La lay near a band edge, which this calculation doesn't tell.", "Within 0.3 eV of their top, the valence bands have maxima at Γ (one valley).", "The sums count the calculated bands' states within 1.2 eV of the band edges, with BoltzTraP2's limit on the Fermi function's argument (fd._FD_XMAX) set to 60. For the second set, our script finds the mean squared velocity at each energy in bins of 0.005 meV, on up to eight randomly shifted k-meshes.", "BoltzTraP2 interpolated the bands from 2,772 k-points that symmetry leaves distinct, and misses further points in and around the overlap by about 1 meV. The crystal's lattice planes lie up to 8.4 Å apart, so each k-point near a band edge was put on a line of 20 across the zone, at right angles to those planes. As a check, the sums were repeated with lines of half as many, and with a Fourier series that is smoother from one line to the next, and on a coarser mesh of the interpolated bands, each time with other random shifts. That changes the given tables of Seebeck coefficients and conductivities by 3% or less, with a coefficient's size taken as at least 86 μV/K and at most 500. Any that it changes by over 5%, or doesn't give, is null, as is an axis's coefficient wherever its conductivity is. So is any mass or power factor that rests on one, or itself changes by over 10%, or whose best doping isn't settled.", "If the real crystal has a gap, even HSE06 may leave it too narrow or closed, since the structure was relaxed without one, which can move the bonds that set it.", "The undoped crystal's own electrons and holes change the coefficient by 10 μV/K or more up to 10²¹ per cm³ at 300 K, up to 10²¹ at 600 K and up to 10²¹ at 900 K, and the second set's often at heavier doping and lower temperature too. Those values, of which some even have their sign reversed, hang on the overlap, and on giving electrons and holes the same relaxation time.", "The undoped values hang on the overlap, and the coefficient above all on the assumption that electrons and holes have the same relaxation time. At 300, 600 and 900 K the two sets disagree even in its sign, so the bands alone don't settle it.", "The remaining notes are on the crystal's structure and ground state.", "Learned potentials relaxed some other structures of this formula and put them higher, and DFT didn't calculate them, so one may still be lower."]}, "run_times": {"this_property": ["r²SCAN+SOC single point with band energies, 25 runs (6 atoms, 405 k-points): from 10 s (bands at 30 k-points) to 1.8 min (bands at 141 k-points) on 16 vCPUs, summing to 15 min.", "Gaussian-process model of a hybrid's correction to the bands, 4 runs: 1 to 2 s each on 4 vCPUs, summing to 7 s.", "HSE06+SOC single point with band energies, 3 runs (6 atoms, 32 k-points, light settings): from 7.0 min (bands at 16 k-points) to 9.2 min (bands at 20 k-points) on 16 vCPUs (AMD EPYC), summing to 23 min.", "BoltzTraP2, band interpolation and Boltzmann transport, 4 runs (6 atoms, 14 bands): from 2.5 min to 5.3 min (both of those: 2,772 irreducible k-points) on 4 vCPUs (AMD EPYC), summing to 16 min.", "BoltzTraP2, band interpolation and search for valleys (6 atoms, 14 bands, 668 irreducible k-points): 45 s on 4 vCPUs (AMD EPYC).", "Together these used 11 vCPU-hours."]}}